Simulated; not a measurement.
{"formula": "SrCo3(PO4)3", "space_group": "Imma", "property": "a calculation that gave no result", "of": {"calculation": "the electrons' response", "settings": {"functional": "hse06"}}, "method": {"name": "the electrons' response in HSE06, for the crystal as relaxed in r²SCAN+U (U = 2.3 eV on Co)", "program": "dft"}, "notes": ["The remaining notes are on the crystal's structure and ground state.", "In our tests on oxides, the gap in r²SCAN with a U missed measured ones by 0.5 eV on average, and was about as often too wide as too narrow.", "r²SCAN+U can choose the wrong magnetic order, or give one to a crystal that really has none."], "structure": {"cell": {"a": 10.361, "b": 13.278, "c": 6.549}, "sites": [["Sr", "4e", 0, 0.25, 0.4054], ["Co", "4a", 0, 0, 0], ["Co", "8g", 0.25, 0.6328, 0.25], ["P", "4e", 0, 0.25, 0.914], ["P", "8g", 0.25, 0.072, 0.25], ["O", "8h", 0, 0.1564, 0.0501], ["O", "8i", 0.1177, 0.25, 0.7676], ["O", "16j", 0.1385, 0.0052, 0.798], ["O", "16j", 0.209, 0.1354, 0.4322]], "relaxed_in": "r²SCAN+U (U = 2.3 eV on Co)", "starting_structure": "a guess, made by putting other elements into another crystal's structure, and relaxing or resizing it with learned potentials"}, "ground_state": {"method": "r²SCAN+U", "program": "dft", "energy_above_hull_meV_per_atom": 0, "magnetic_order": "antiferromagnetic", "kind_of_order_is_decided_in_this_method": false}, "notes_on_the_results": {"notes": ["It was stopped before it finished."]}, "run_times": {"this_calculation": ["HSE06 single point, unfinished (76 atoms, 12 k-points, spin-polarised): 5.0 h on 16 vCPUs (AMD EPYC)."]}}